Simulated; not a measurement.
{"formula": "RuGe", "space_group": "P2_13", "property": "point defect", "of": {"defect": "Sb on Ge's site"}, "method": {"name": "HSE06 supercell at one k-point, with the atoms held where r²SCAN left them after a search in PBEsol, and corrected for its size", "program": "VASP 6.6.1, with our DFT code for the band gap and the permittivities, our DFT code for the step to the valence-band top, and pydefect 0.10.1 for the correction", "known_error": "Twenty donors' levels were 0.13 eV from measured ones on average, but the eight deeper than 0.1 eV were 0.3 off and the worst 1.2. Any check of this hybrid's levels against measurement, here or in the notes, used r²SCAN's step from the supercell's highest filled level to the valence-band top. None was repeated with the hybrid's own step, which is used here. That step is calculated in our DFT code, and is taken to be the same in VASP."}, "notes": ["Charges from +1 to −1 were calculated, in a supercell of 64 atoms whose images lie 9.7 Å apart. There, at one mean-value k-point, away from Γ, VASP relaxed eight defect structures with PBEsol, and then, with r²SCAN, the best at each charge that the defect held. A relaxation stops, often at its first step in the second functional, once it is predicted to gain under 4 meV more in the first or 8 meV in the second, and that gain is counted. One that runs out of steps may have up to 50 meV left. The size correction (after Kumagai and Oba) uses a static permittivity of 54, from our DFT code's perturbation theory with r²SCAN. That functional gives this crystal a direct gap of only 0.29 eV, so the permittivity is a rough one, from a coarse k-mesh that avoids the points of high symmetry.", "Only the nearest neighbours are listed, so longer bonds may be left out.", "The remaining notes are on the crystal's structure and ground state.", "In an intermetallic compound, boride, carbide or silicide of a transition metal, the gap in r²SCAN can be too wide as well as too narrow."], "caution": "Some of these results are doubtful; see the notes after them.", "values": {"host_band_gap_eV": 0.61, "stable_charges": [1, 0], "transition_levels": [{"charges": "+1/0", "above_valence_band_eV": null, "below_conduction_band_eV": null}]}, "structure": {"cell": {"a": 4.854}, "sites": [["Ru", "4a", 0.3727, 0.3727, 0.3727], ["Ge", "4a", 0.6639, 0.6639, 0.6639]], "relaxed_in": "r²SCAN", "starting_structure": "a calculated one from the Materials Project"}, "ground_state": {"method": "r²SCAN", "program": "our DFT code", "energy_above_hull_meV_per_atom": 7, "magnetic_order": "none"}, "notes_on_the_results": {"notes": ["VASP then ran HSE06 on two of the defect's structures and on the perfect cell, with the atoms held. Those are the states that were stable in r²SCAN or might become so, and the hybrid hasn't tested any other charge. The valence-band top is the perfect cell's highest level, moved by HSE06's own step from its k-point to the true top, and the gap of 0.6 eV is HSE06's by our DFT code. The step from the perfect cell's highest filled level to the valence-band top is 0.13 eV, by two HSE06 runs in our DFT code on r²SCAN's structures: the perfect supercell at its one k-point, and the crystal's own cell on a k-mesh. Having only one k-point shifts that level, usually downwards through the exact exchange, and counting the step from it cancels that error.", "A carrier that is widely spread in r²SCAN isn't shown to be localised in the hybrid. In so small a cell its exchange with itself and the size correction then make its level too deep, so that isn't settled.", "As the Fermi level rises through the gap, the defect's charge goes from +1 to 0. (+1/0) isn't settled, and came out 0.38 eV above the valence-band top and 0.23 eV below the conduction-band bottom. No negative state was found to be stable in the gap.", "Counting from the valence-band top, the study from r²SCAN's energies, in the same gap, has (+1/0) not settled.", "At a charge of +1, it has 7 Ru at 2.53 to 2.80 Å and 6 Ge at 3.06 Å, where Ge had 7 Ru at 2.45 to 2.80 Å and 6 Ge at 3.02 Å. At a charge of 0, with one unpaired electron and 59% of the atoms' spin on six Ru, it has 7 Ru at 2.53 to 2.80 Å and 6 Ge at 3.06 Å, where Ge had 7 Ru at 2.45 to 2.80 Å and 6 Ge at 3.02 Å.", "The remaining notes are on the crystal's structure and ground state.", "Learned potentials relaxed some other structures of this formula and put them higher, and DFT didn't calculate them, so one may still be lower."]}, "run_times": {"this_property": ["Our DFT code, r²SCAN single point (8 atoms, 5×5×5 k-mesh): 4 s on 4 vCPUs (AMD EPYC 9R45).", "Our DFT code, HSE06 single point with band energies, 4 runs (8 atoms, 128 k-points): from 33 s (bands at 2 k-points) to 2.5 min (bands at 15 k-points) on 16 vCPUs (AMD EPYC), summing to 7.3 min.", "Our DFT code, r²SCAN single point with band energies (8 atoms, 250 k-points, bands at 4 k-points): 8 s on 4 vCPUs (AMD EPYC).", "Our DFT code, r²SCAN DFPT permittivity and Born charges with their ground state (8 atoms, 5×5×5 k-mesh): 4.9 min on 4 vCPUs (AMD EPYC).", "Our DFT code, r²SCAN DFPT Γ-point phonons with their ground state (8 atoms, 5×5×5 k-mesh): 17 min on 4 vCPUs (AMD EPYC).", "pydefect, finite-size charge corrections, 8 runs: 2 to 3 s each on 4 vCPUs (AMD EPYC), summing to 19 s.", "Our DFT code, HSE06 single point of the perfect supercell for the step to the valence-band top (64 atoms, 1 k-point): 60 s on 16 vCPUs (Intel Xeon).", "Our DFT code, HSE06 single point with band edges for the step to the valence-band top (8 atoms, 125 k-points): 70 s on 16 vCPUs (Intel Xeon).", "Its runs, timed or not, include those on the perfect crystal, and the semilocal search for the defect's structures."]}}